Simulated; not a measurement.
{"material": "P6₃/mmc NbSe₂(0001) on I4/mmm Pt₂Si(101)", "family": "joints between two conductors", "design": {"substrate": "Pt2Si", "film": "NbSe2", "fit": 1}, "method": "One abrupt interface between two stoichiometric slabs in vacuum, at 0 K, with the film strained to the substrate. Each crystal was relaxed beforehand in r²SCAN+rVV10 in VASP. The learned potential PET-MAD ranked its faces and endings, and with D3 chose the arrangement, and but for a ferromagnet set the film's thinning and inner displacements and each slab's far face, which DFT holds as they are. r²SCAN+rVV10 in our DFT code (PAW, 480 eV, dipole correction) relaxed up to 6 Å on each side of the interface, and the same atoms of each slab alone, for up to three pairs of endings. The values are those of the pair with the highest work of separation less what its two cuts cost in the potential.", "check_against_measurements": {"summary": "The works were compared with published values for 30 pairs. The 6 pairs of solid elements, whose values rest on estimated surface energies, were 0.27 J/m² off (root mean square), but the 24 of a metal on a carbide, nitride or boride, mostly measured as liquid drops and then raised by 28% (the median by which the solid metals' calculated surface energies exceed their liquids' measured surface tensions), were 1.3 J/m² too high on average, and their differences hardly beat predicting none (1.15 against 1.26 J/m²). The work functions of 41 faces, nearly all of elements, were 0.31 eV off, and 0.11 eV too low on average. Works between other compounds, and the distance, are unchecked. About a fifth of the library was added after this comparison: most of its magnets, ordered alloys and semimetals, every crystal of over 24 atoms, and those with Pr, Nd or a noble gas.", "properties": {"work of separation": {"bar": "missed, with an error in a change of 1.18 J/m², against a bar of 0.45 and 1.44 for predicting no change", "least_change_taken_as_resolved": "1.45 J/m²"}, "contact potential": {"bar": "missed, with an error in a change of 0.41 eV, against a bar of 0.30 and 0.82 for predicting no change", "least_change_taken_as_resolved": "0.45 eV"}}}, "warnings": ["Nothing tests whether the two crystals would react, or whether this interface could be grown. Other faces, endings or oxygen contents can give very different values."], "substrate": {"formula": "Pt2Si", "space_group": "I4/mmm", "lattice_lengths_A": [3.938, 3.938, 5.954], "face": "(101)", "cells_in_the_ending": 1, "outer_planes_before_relaxing": "Pt, Si at 0.8 Å, Pt at 1.6 Å", "bare_work_function_eV": 5.04}, "film": {"formula": "NbSe2", "space_group": "P6_3/mmc", "lattice_lengths_A": [3.467, 3.467, 12.687], "face": "(0001)", "cells_in_the_ending": 1, "outer_planes_before_relaxing": "Se, Nb at 1.7 Å", "bare_work_function_eV": 5.79}, "fit": "4 cells of NbSe₂(0001) on 3 of Pt₂Si(101), with [2-1-10] along [1-3-1], in 42.2 Å² and 60 atoms; the film is strained by +3.0% and −1.6% in the plane and −0.2% along its normal", "values": {"work_of_separation_J_per_m2": 1.09, "shortest_distance_across_A": 2.58, "contact_potential_eV": 0.75}, "standard_errors": {}, "definitions": {"work_of_separation_J_per_m2": "The energy to part the interface into two relaxed slabs, with the film still strained.", "shortest_distance_across_A": "The shortest distance between an atom of the substrate and one of the film.", "contact_potential_eV": "The film's work function less the substrate's, on the bare faces that join."}, "search": ["the learned potential PET-MAD, with D3's dispersion, relaxed 32 placings, and has a work of separation of 1.31 J/m² for this one", "Pt₂Si ends, before relaxing and in one cell of its face, in Pt, Si at 0.8 Å, Pt at 1.6 Å", "NbSe₂ ends, before relaxing and in one cell of its face, in Se, Nb at 1.7 Å"], "other_endings": [], "bonding": "shortest distance across 2.58 Å (Se–Pt, the film's atom first); contacts within 1.17 times their covalent radii and 0.7 Å of both atoms' shortest: Se–Pt 7.1 per nm² at 2.58 Å, Se–Si 2.4 per nm² at 2.60 Å", "structure": {"cell_A": [[5.907, 3.569, 0.0], [-5.907, 3.569, 0.0], [0.0, 0.0, 36.0]], "symbols": "Pt Si Pt Pt Si Pt Pt Si Pt Pt Si Pt Pt Si Pt Pt Si Pt Pt Si Pt Pt Si Pt Pt Si Pt Pt Si Pt Pt Si Pt Pt Si Pt Se Nb Se Se Nb Se Se Nb Se Se Nb Se Se Nb Se Se Nb Se Se Nb Se Se Nb Se", "substrate_atoms": 36, "positions_from_the_learned_potential_A": [[-0.0, 5.16, 6.53], [1.97, 3.95, 7.01], [-3.94, 2.79, 7.97], [1.97, 3.99, 9.55], [-3.94, 2.77, 10.38], [-0.0, 5.12, 11.19], [-3.94, 2.64, 12.83], [0.0, 4.99, 13.64], [1.97, 3.78, 14.42], [0.09, 4.92, 16.07], [-1.97, 3.81, 16.9], [-3.93, 2.68, 17.6], [1.97, 1.59, 6.53], [-1.97, 3.95, 7.01], [3.94, 2.79, 7.97], [-1.97, 3.99, 9.55], [3.94, 2.77, 10.38], [1.97, 1.55, 11.19], [3.94, 2.64, 12.83], [1.97, 1.43, 13.64], [-1.96, 3.78, 14.47], [1.97, 1.5, 16.05], [-0.0, 0.24, 16.9], [4.0, 2.54, 17.59], [-1.97, 1.59, 6.53], [-0.0, 0.38, 7.01], [-0.0, 2.79, 7.97], [-0.0, 0.42, 9.55], [-0.0, 2.77, 10.38], [-1.97, 1.55, 11.19], [-0.0, 2.64, 12.83], [-1.97, 1.42, 13.65], [-0.0, 0.21, 14.47], [-2.05, 1.35, 16.07], [1.97, 3.8, 17.25], [-0.07, 2.56, 17.59], [-0.03, 3.8, 29.47], [-2.02, 3.8, 27.81], [-0.03, 3.8, 26.17], [-0.96, 2.06, 23.24], [-1.95, 3.83, 21.59], [-0.92, 2.08, 19.96], [-2.99, 2.02, 29.47], [0.93, 5.59, 27.81], [-2.99, 2.01, 26.17], [1.97, 3.83, 23.24], [0.95, 5.61, 21.62], [1.97, 3.83, 20.04], [2.92, 2.02, 29.47], [0.93, 2.02, 27.81], [2.92, 2.01, 26.17], [-3.93, 3.78, 23.24], [1.03, 1.99, 21.62], [-3.93, 3.73, 19.95], [-0.03, 0.23, 29.47], [3.89, 3.8, 27.81], [-0.03, 0.23, 26.17], [-1.02, 5.61, 23.26], [3.99, 3.85, 21.62], [-1.07, 5.64, 19.96]], "relaxed_positions_A": [[-0.0, 5.16, 6.53], [1.97, 3.95, 7.01], [-3.94, 2.79, 7.97], [1.97, 3.99, 9.55], [-3.94, 2.77, 10.38], [0.0, 5.12, 11.19], [-3.94, 2.64, 12.83], [0.0, 5.0, 13.65], [1.97, 3.8, 14.38], [0.12, 4.95, 16.07], [-1.96, 3.85, 16.88], [-3.93, 2.75, 17.61], [1.97, 1.59, 6.53], [-1.97, 3.95, 7.01], [3.94, 2.79, 7.97], [-1.97, 3.99, 9.55], [3.94, 2.77, 10.38], [1.97, 1.55, 11.19], [3.94, 2.64, 12.83], [1.97, 1.43, 13.64], [-1.96, 3.8, 14.47], [1.96, 1.56, 16.04], [-0.0, 0.28, 16.89], [3.99, 2.6, 17.55], [-1.97, 1.59, 6.53], [-0.0, 0.38, 7.01], [-0.0, 2.79, 7.97], [-0.0, 0.42, 9.55], [-0.0, 2.77, 10.38], [-1.97, 1.55, 11.19], [0.0, 2.64, 12.83], [-1.97, 1.43, 13.65], [-0.01, 0.23, 14.47], [-2.08, 1.39, 16.07], [1.96, 3.88, 17.47], [-0.07, 2.6, 17.6], [-0.08, 3.84, 29.58], [-2.07, 3.84, 27.92], [-0.08, 3.84, 26.28], [-0.98, 2.07, 23.26], [-1.91, 3.9, 21.63], [-0.92, 2.1, 19.98], [-3.03, 2.06, 29.58], [0.89, 5.63, 27.92], [-3.03, 2.06, 26.28], [1.97, 3.84, 23.24], [0.89, 5.64, 21.64], [1.98, 3.86, 20.07], [2.87, 2.06, 29.58], [0.89, 2.06, 27.92], [2.87, 2.06, 26.28], [-3.93, 3.81, 23.27], [1.02, 2.01, 21.65], [-3.92, 3.74, 19.99], [-0.08, 0.27, 29.58], [3.84, 3.84, 27.92], [-0.08, 0.27, 26.28], [-1.01, 5.63, 23.35], [4.03, 3.8, 21.65], [-1.05, 5.65, 19.92]], "largest_force_eV_per_A": 0.05}, "run_times": ["structure search with the learned potential PET-MAD and D3 (60 atoms): 107 s on 16 vCPUs (AMD EPYC).", "r²SCAN+rVV10 relaxation of a slab in our DFT code, 3 runs (24 to 60 atoms): 38 to 494 s each on 16 vCPUs (AMD EPYC, Intel Xeon).", "r²SCAN+rVV10 single point of a slab in our DFT code, 3 runs (24 to 60 atoms): 19 to 111 s each on 16 vCPUs (AMD EPYC, Intel Xeon)."]}